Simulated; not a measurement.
{"material": "amorphous SiO₂/largely crystalline HfO₂ with an oxide layer of 75% P and 25% Zr", "family": "dipole layers between amorphous silica and largely crystalline hafnia", "design": {"dopant": "Zr", "codopant": "P", "share": 75}, "added_cations_1e14_per_cm2": {"P": 5.44, "Zr": 1.81}, "method": "Learned potentials made this structure. NEP89 quenched the two films, and PET-MAD relaxed them, and then, with every mass set to 25 u, melted the middle of the stack at 5000 K, held it at 3200 K for 4.5 ps, cooled it to 1400 K in 9 ps and then to 100 K, and relaxed it. r²SCAN at 500 eV (PAW, Γ point, dipole correction) then relaxed it for up to 12 steps, towards 0.12 eV/Å. Atoms tagged 0 stayed where the potentials put them, and those tagged 2 moved as one body. The undoped stacks' and crystalline oxides' values were calculated beforehand in the DFT code, with the same PAW files. A threshold shift is the vacuum step of a blank, which is the same stack with a layer of HfO₂, less this stack's. In trials with P alone, no chain of bonds joined the silica to the hafnia in 3 of 16 cells. The shift of such a cell is that of two separate faces with the oxide between them, and not of a bonded gate stack.", "check_against_measurements": "This method missed its check: for six elements, differences between mean shifts were 0.32 V off, where 0.25 was allowed and predicting no change gives 0.44. That supports a large change's direction, and not its size. The other quantities are unchecked. No measured shift was compared for P. No measured shift was compared for Zr.", "limits": "There is no silicon channel, gate metal or fixed charge, and the layer was put at the interface by hand. The potentials have no explicit long-range electrostatics. PET-MAD's energies favour large dipoles more than r²SCAN's do, so it probably exaggerates differences between layers. The slab's free faces can set its gap. The melt's height is fixed by an assumed volume for each oxide, which the added thickness mostly repeats.", "note": "This is one small glass. Its step scatters from glass to glass by 0.6 to 1.2 V, depending on the layer, so only the mean of many is a prediction. A state's shares are as the DFT code divides it among the atoms, and another division would give other shares.", "zero_of_the_shifts": "The blank only adds HfO₂ to HfO₂, which should shift nothing, yet its vacuum step lies 0.26 ± 0.05 V from that of the stack with no layer, for an unknown cause. So the zero of these shifts is unsure by about that much, and those from the blank were mostly more negative than the measured ones.", "threshold_shift_of_all_cells_V": {"mean": -0.471, "standard_error": 0.108, "cells": 128, "mean_from_the_stack_with_no_layer": -0.206}, "r2SCAN": {"vacuum_step_hafnia_less_silica_eV": -1.359, "slab_gap_eV": 3.765, "highest_filled_state_shares": {"Si": 0.0, "O": 0.94, "Hf": 0.01, "P": 0.04, "Zr": 0.0}, "lowest_empty_state_shares": {"Si": 0.0, "O": 0.4, "Hf": 0.59, "P": 0.0, "Zr": 0.01}, "threshold_shift_V": -0.573, "largest_force_left_eV_per_angstrom": 0.237, "dopants": {"P": {"effective_coordination_number": 3.91, "oxygen_bond_angstrom": 1.535, "share_of_its_oxygens_on_Si": 0.13, "share_of_its_oxygens_on_Hf": 0.65}, "Zr": {"effective_coordination_number": 5.63, "oxygen_bond_angstrom": 2.104, "share_of_its_oxygens_on_Si": 0.08, "share_of_its_oxygens_on_Hf": 0.69}}, "Si_O_Si_bridges": 45, "oxygens_on_one_Si": 6, "O_O_bonds": 0}, "structure_from_the_learned_potentials": {"cell_angstrom": [10.5, 10.5, 30.0], "elements": "Si O O O O Si Si O O O Si O Si O O Si Si O Si Si O O O O O O O Si O O Si O O O O O O O Si O Si Si O O Si O Si O O O O Si O O O O Si O O O Si O O Si O O Si O O Si Si Si O Hf Hf O O O O O O O O Hf O Hf O O O O O Hf O Hf O Hf O O O O O Hf Hf O O Hf Hf O O O O O Hf Hf O O O O Hf Hf O O O O Hf Hf O O O O Hf Hf O O Hf Hf O Hf Hf O O O Hf O O P O P O P O Zr O O O O O O Zr O O O P O O O O P O P O", "tags": "000001011011011100101010101100101100001101100101011011011110000110100100221222121111112221212121122121112212111222111122122112111222222112212211111111111111111111111111111", "positions_angstrom": [[2.89, 8.423, 5.734], [7.888, 6.806, 6.083], [8.286, 2.009, 7.061], [9.665, 8.575, 5.587], [4.387, 8.602, 5.159], [10.199, 9.219, 11.478], [6.776, 9.222, 8.616], [4.13, 3.599, 9.606], [0.459, 5.001, 12.985], [8.072, 8.752, 7.752], [0.28, 5.734, 14.451], [0.056, 5.692, 10.43], [1.938, 3.24, 6.802], [7.019, 0.014, 9.545], [9.537, 2.154, 13.27], [9.068, 5.244, 9.931], [1.843, 8.073, 8.276], [3.144, 2.26, 6.322], [7.455, 7.576, 10.927], [1.388, 6.0, 6.276], [5.737, 2.025, 10.536], [4.971, 0.527, 5.569], [0.949, 7.216, 14.308], [1.742, 9.541, 5.377], [8.855, 3.76, 10.696], [8.966, 5.626, 8.271], [7.873, 6.051, 10.667], [9.17, 2.439, 11.622], [0.643, 9.047, 7.734], [0.4, 2.81, 6.497], [0.672, 1.045, 9.896], [2.182, 4.626, 6.039], [3.799, 8.552, 11.848], [7.941, 1.415, 11.514], [7.006, 9.18, 5.324], [5.868, 2.868, 6.014], [1.496, 6.551, 7.808], [10.315, 5.756, 5.979], [2.391, 7.913, 11.375], [6.524, 8.031, 9.671], [8.16, 8.385, 6.158], [6.61, 0.747, 10.933], [8.899, 8.354, 11.048], [10.125, 0.452, 6.107], [8.85, 5.644, 6.647], [2.243, 1.505, 9.886], [0.329, 9.528, 6.197], [2.261, 8.195, 9.792], [4.987, 1.571, 8.073], [0.071, 1.939, 11.066], [2.356, 6.333, 11.643], [9.874, 1.693, 7.078], [0.307, 10.026, 10.234], [5.8, 10.303, 11.981], [2.157, 7.042, 5.299], [6.475, 7.83, 12.198], [5.245, 8.857, 12.515], [1.924, 3.894, 11.032], [9.214, 5.834, 14.918], [5.635, 9.435, 7.489], [4.702, 1.822, 6.48], [6.578, 3.609, 8.375], [3.113, 8.473, 7.352], [1.176, 5.232, 11.547], [9.604, 10.216, 12.596], [1.97, 3.516, 8.386], [2.596, 3.124, 9.798], [10.328, 1.296, 8.563], [8.047, 4.34, 6.183], [5.406, 2.736, 9.141], [7.188, 3.207, 6.905], [5.518, 9.542, 5.876], [3.498, 2.153, 23.013], [10.497, 0.682, 24.406], [0.133, 10.054, 20.713], [6.993, 2.152, 23.018], [5.242, 4.64, 24.783], [5.248, 7.081, 24.834], [5.032, 3.052, 21.213], [5.249, 9.889, 24.779], [5.217, 0.294, 20.554], [0.361, 0.3, 14.621], [6.986, 4.498, 19.629], [6.774, 2.583, 20.186], [5.878, 10.076, 17.867], [3.412, 4.452, 20.521], [10.494, 4.68, 22.826], [10.492, 7.404, 23.021], [0.002, 9.931, 22.822], [8.594, 3.18, 21.099], [1.75, 9.886, 24.777], [0.764, 8.736, 15.515], [3.495, 4.681, 22.827], [8.158, 6.636, 16.387], [10.495, 2.155, 23.02], [4.916, 9.114, 19.497], [1.811, 3.348, 21.218], [3.495, 7.401, 23.023], [8.743, 4.64, 24.782], [5.404, 8.158, 21.232], [7.0, 7.4, 23.015], [9.009, 4.539, 19.637], [9.411, 7.797, 19.182], [9.358, 5.91, 17.94], [1.749, 1.828, 24.829], [3.498, 0.682, 24.404], [3.676, 1.301, 21.062], [8.741, 7.084, 24.841], [9.049, 8.792, 20.98], [3.359, 2.575, 19.47], [3.061, 5.164, 18.319], [3.501, 9.926, 22.823], [6.996, 5.934, 24.41], [8.744, 3.27, 23.308], [8.54, 6.331, 20.472], [1.784, 0.779, 20.772], [4.091, 1.104, 16.8], [5.784, 2.103, 18.377], [6.994, 0.684, 24.409], [8.745, 8.52, 23.306], [8.462, 2.781, 18.459], [1.743, 4.636, 24.782], [8.749, 9.893, 24.774], [1.655, 8.53, 21.1], [1.36, 2.378, 19.416], [1.745, 8.517, 23.306], [3.255, 7.759, 19.316], [0.159, 9.288, 18.953], [6.487, 1.086, 16.127], [5.243, 1.833, 24.836], [5.244, 3.272, 23.308], [5.248, 8.518, 23.307], [1.739, 7.078, 24.835], [6.996, 9.93, 22.825], [10.491, 5.932, 24.411], [6.538, 6.49, 20.822], [2.413, 6.133, 21.049], [1.746, 3.27, 23.306], [3.492, 5.932, 24.413], [9.308, 8.617, 15.586], [8.743, 1.833, 24.835], [6.996, 4.678, 22.827], [4.919, 6.177, 17.942], [10.1, 1.281, 19.592], [8.967, 0.515, 17.461], [2.802, 0.341, 17.387], [0.822, 6.827, 19.435], [5.28, 7.575, 15.091], [4.46, 7.556, 16.433], [5.59, 1.028, 17.33], [5.243, 6.314, 14.351], [7.779, 9.813, 16.251], [2.362, 9.848, 16.352], [4.916, 8.831, 14.151], [1.734, 1.397, 17.652], [6.734, 8.051, 15.547], [4.928, 5.61, 20.084], [6.081, 7.484, 18.987], [1.155, 5.584, 17.522], [3.302, 10.253, 18.708], [8.179, 8.302, 17.735], [0.412, 4.035, 18.877], [8.794, 1.306, 18.724], [1.031, 7.442, 16.963], [8.334, 0.408, 14.583], [6.509, 5.646, 16.965], [1.033, 4.93, 15.666], [9.626, 0.671, 13.835], [1.029, 8.506, 12.055], [2.068, 7.327, 20.199], [7.739, 0.78, 19.692]]}, "structure_after_r2SCAN": {"cell_angstrom": [10.5, 10.5, 30.0], "elements": "Si O O O O Si Si O O O Si O Si O O Si Si O Si Si O O O O O O O Si O O Si O O O O O O O Si O Si Si O O Si O Si O O O O Si O O O O Si O O O Si O O Si O O Si O O Si Si Si O Hf Hf O O O O O O O O Hf O Hf O O O O O Hf O Hf O Hf O O O O O Hf Hf O O Hf Hf O O O O O Hf Hf O O O O Hf Hf O O O O Hf Hf O O O O Hf Hf O O Hf Hf O Hf Hf O O O Hf O O P O P O P O Zr O O O O O O Zr O O O P O O O O P O P O", "tags": "000001011011011100101010101100101100001101100101011011011110000110100100221222121111112221212121122121112212111222111122122112111222222112212211111111111111111111111111111", "positions_angstrom": [[2.89, 8.423, 5.734], [7.888, 6.806, 6.083], [8.286, 2.009, 7.061], [9.665, 8.575, 5.587], [4.387, 8.602, 5.159], [10.185, 9.278, 11.506], [6.776, 9.222, 8.616], [4.14, 3.596, 9.607], [0.817, 5.292, 13.101], [8.072, 8.752, 7.752], [0.671, 6.174, 14.488], [0.078, 5.642, 10.5], [1.938, 3.24, 6.802], [7.02, 0.025, 9.522], [9.558, 2.362, 13.155], [9.086, 5.281, 9.932], [1.843, 8.073, 8.276], [3.144, 2.26, 6.322], [7.429, 7.641, 10.956], [1.388, 6.0, 6.276], [5.792, 2.049, 10.535], [4.971, 0.527, 5.569], [1.324, 7.673, 14.328], [1.742, 9.541, 5.377], [8.76, 3.796, 10.622], [8.966, 5.626, 8.271], [7.964, 6.159, 10.69], [9.145, 2.495, 11.525], [0.643, 9.047, 7.734], [0.4, 2.81, 6.497], [0.685, 1.076, 9.887], [2.182, 4.626, 6.039], [3.729, 8.653, 11.917], [8.012, 1.358, 11.476], [7.006, 9.18, 5.324], [5.868, 2.868, 6.014], [1.496, 6.551, 7.808], [10.315, 5.756, 5.979], [2.394, 7.956, 11.326], [6.515, 8.039, 9.67], [8.16, 8.385, 6.158], [6.635, 0.747, 10.92], [8.781, 8.555, 11.169], [10.125, 0.452, 6.107], [8.85, 5.644, 6.647], [2.261, 1.514, 9.892], [0.329, 9.528, 6.197], [2.304, 8.316, 9.762], [4.987, 1.571, 8.073], [0.065, 2.05, 10.974], [2.496, 6.367, 11.444], [9.874, 1.693, 7.078], [0.307, 10.072, 10.264], [5.812, 10.317, 11.968], [2.157, 7.042, 5.299], [6.386, 7.821, 12.18], [5.215, 8.895, 12.54], [1.972, 3.903, 11.066], [9.591, 6.307, 14.855], [5.635, 9.435, 7.489], [4.702, 1.822, 6.48], [6.578, 3.609, 8.375], [3.113, 8.473, 7.352], [1.298, 5.29, 11.556], [9.884, 10.342, 12.677], [1.97, 3.516, 8.386], [2.606, 3.134, 9.804], [10.328, 1.296, 8.563], [8.047, 4.34, 6.183], [5.414, 2.736, 9.14], [7.188, 3.207, 6.905], [5.518, 9.542, 5.876], [3.633, 2.978, 23.082], [10.632, 1.508, 24.476], [0.196, 10.756, 20.734], [7.129, 2.978, 23.087], [5.378, 5.465, 24.852], [5.384, 7.906, 24.903], [5.171, 3.727, 21.276], [5.385, 10.715, 24.848], [5.265, 1.085, 20.433], [0.452, 0.768, 14.65], [6.812, 4.973, 19.16], [6.73, 3.177, 20.048], [5.995, 10.645, 17.762], [3.575, 5.212, 20.58], [10.63, 5.506, 22.895], [10.627, 8.229, 23.09], [0.138, 10.757, 22.891], [8.491, 3.972, 20.893], [1.885, 10.712, 24.846], [1.025, 9.238, 15.482], [3.63, 5.506, 22.897], [8.561, 7.234, 16.251], [10.631, 2.98, 23.089], [5.024, 9.794, 19.458], [2.039, 4.023, 21.278], [3.631, 8.227, 23.093], [8.879, 5.465, 24.851], [5.586, 9.079, 21.292], [7.135, 8.225, 23.084], [8.947, 5.136, 19.289], [9.543, 8.41, 19.198], [9.716, 6.624, 17.87], [1.885, 2.654, 24.899], [3.634, 1.508, 24.474], [3.756, 2.039, 21.163], [8.877, 7.91, 24.91], [9.146, 9.407, 21.049], [3.507, 3.252, 19.504], [3.418, 5.829, 18.557], [3.637, 10.752, 22.892], [7.131, 6.759, 24.479], [8.879, 4.095, 23.378], [8.517, 6.88, 20.285], [1.89, 1.457, 20.746], [4.231, 1.695, 16.632], [5.905, 2.684, 18.174], [7.13, 1.51, 24.478], [8.88, 9.345, 23.375], [8.654, 3.37, 18.196], [1.878, 5.462, 24.851], [8.885, 10.718, 24.843], [1.701, 9.258, 21.196], [1.524, 3.05, 19.4], [1.88, 9.343, 23.375], [3.393, 8.515, 19.524], [0.224, 9.961, 19.004], [6.645, 1.577, 15.982], [5.379, 2.658, 24.905], [5.38, 4.097, 23.377], [5.384, 9.343, 23.376], [1.875, 7.904, 24.905], [7.132, 10.755, 22.894], [10.626, 6.758, 24.481], [6.714, 7.41, 21.059], [2.503, 6.853, 21.162], [1.882, 4.096, 23.375], [3.628, 6.757, 24.482], [9.572, 9.073, 15.654], [8.879, 2.658, 24.904], [7.132, 5.503, 22.896], [5.537, 6.475, 18.154], [10.221, 1.964, 19.532], [9.11, 1.05, 17.413], [2.934, 0.995, 17.281], [0.997, 7.551, 19.474], [5.584, 7.774, 15.174], [4.833, 7.727, 16.537], [5.718, 1.584, 17.166], [5.753, 6.482, 14.506], [7.901, 10.302, 16.271], [2.475, 10.53, 16.228], [4.956, 8.878, 14.178], [1.912, 2.08, 17.607], [6.97, 8.526, 15.482], [5.226, 6.304, 20.583], [6.208, 8.102, 19.095], [1.503, 6.252, 17.632], [3.439, 10.848, 18.556], [8.31, 8.882, 17.753], [0.54, 4.717, 18.937], [8.943, 1.932, 18.618], [1.434, 8.071, 16.984], [8.413, 0.637, 14.479], [7.057, 6.212, 16.989], [1.376, 5.493, 15.811], [9.728, 0.925, 13.795], [0.932, 8.356, 11.932], [2.18, 8.058, 20.32], [7.868, 1.455, 19.596]]}, "run_times": ["melt and quench of 2 cells with the learned potential PET-MAD, 64 runs (171 atoms): 2,041 to 5,690 s each on 4 vCPUs (AMD EPYC, Intel Xeon).", "r²SCAN relaxation, 128 runs (171 atoms): 149 to 889 s each on 16 vCPUs (AMD EPYC, Intel Xeon).", "HSE06 single point, 4 runs (171 atoms): 454 to 640 s each on 16 vCPUs (AMD EPYC, Intel Xeon)."]}